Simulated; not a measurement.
{"formula": "Ra5Al5Pb", "space_group": "P-6m2", "property": "Bader charges", "method": {"name": "r²SCAN, with Bader's analysis of the density", "program": "our DFT code", "known_error": "In our tests on over 100 crystals, our DFT code's and VASP's mean charges of an element differed by 0.01 e in the median, and by about 0.3 e at most, in perchlorates, where our DFT code's match a calculation with all the electrons."}, "notes": ["A Bader charge is not an oxidation state: in a salt it's usually smaller, and in an alloy it also counts how the atoms share the space.", "Our own script averages the atoms' charges, and gives any maximum of the density on a bond between two like atoms of a non-metal or metalloid to those atoms.", "Electrons between the atoms, as in an electride, count as an atom's unless the density has a maximum there.", "The values leave out spin–orbit coupling.", "The remaining notes are on the crystal's structure and ground state.", "Nearly all the compounds of Ra from which the hull is built are copies of like elements' compounds, so a missing competing phase is likelier than usual."], "values": {"mean_charges_e": {"Ra": 1.08, "Al": -0.66, "Pb": -2.11}, "mean_basin_volumes_Å3": {"Ra": 37.2, "Al": 29.7, "Pb": 65.5}}, "structure": {"cell": {"a": 6.444, "c": 11.131}, "sites": [["Ra", "1a", 0, 0, 0], ["Ra", "2h", "1/3", "2/3", 0.3309], ["Ra", "2i", "2/3", "1/3", 0.2025], ["Al", "2g", 0, 0, 0.3574], ["Al", "3k", 0.8044, 0.1956, 0.5], ["Pb", "1c", "1/3", "2/3", 0]], "relaxed_in": "r²SCAN", "starting_structure": "a calculated one, made by putting other elements into a structure from the Materials Project or the Crystallography Open Database, with its cell estimated from like compounds, by learned potentials and a fit to DFT's volumes"}, "ground_state": {"method": "r²SCAN", "program": "our DFT code", "energy_above_hull_meV_per_atom": 0, "magnetic_order": "none"}, "run_times": {"this_property": ["Our DFT code, r²SCAN single point with Bader charges (11 atoms, 320 k-points): 86 s on 4 vCPUs (Intel Xeon)."]}}